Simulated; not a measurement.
{"material": "amorphous P₂Zr₂O₉ on GaAs", "family": "amorphous insulators on silicon, germanium and other cubic channels", "design": {"channel": "GaAs", "host": "Zr", "guest": "P", "share": 0.5, "nitrogen": 0}, "what": "one periodic stack of amorphous P₂Zr₂O₉ and GaAs(001), with two interfaces", "formula": "Ga48Zr20As40O102P20", "method": "A stack is periodic, with two abrupt interfaces on GaAs(001), and has no native oxide, interlayer, hydrogen or fixed charge. Both of the channel's faces end in Ga. The insulator has just enough extra anions to take the electrons of the faces' cut bonds. The insulator was melted and quenched between the faces by the learned potential PET-MAD, with every mass set to 25 u, under restraints that keep the channel whole, its back bonds free of anions, the anions apart and the film unpolarised. Then r²SCAN relaxed it for up to about eight steps at one k-point, with the channel's inner planes held, and lined up the two sides by the potentials at their atoms. The insulator's edges are medians over 6 cells of the glass alone, which PET-MAD quenched and r²SCAN relaxed. They are from PBE0 with 1/ε∞ of exact exchange, in one snapshot of PET-MAD's zero-point and 300 K vibrations. The channel's edges are HSE06's at r²SCAN's lattice, with the valence edge raised as spin–orbit coupling raises r²SCAN's. The code is our DFT code, but for the channel's lattice and spin–orbit shift and the glass's ε∞, which are VASP's.", "check_against_measurements": {"summary": "This method failed its check, against internal photoemission from one group on 12 channels and photoemission from seven groups on silicon. Between channels, a change in the insulator's conduction edge over the channel's valence edge was 0.68 eV off (root mean square), where 0.5 was allowed and predicting no change gives 0.70. A change of insulator was 0.69 eV off for electrons, against 0.64, and 0.87 for holes, against 0.92. Without silica, both were about twice as far off as predicting no change. Against internal photoemission, the conduction edges of insulators other than silica lay 0.5 eV too low on silicon, on average, and 0.5 eV too high on germanium. Barriers for holes were 0.7 eV too high on average, and Al₂O₃'s and HfO₂'s on silicon 0.9 to 2.3 eV too high. Nine of the alloy channels weren't compared, SiGe among them. The channel's gap, which the barrier for electrons subtracts, is unchecked, as are the density, the permittivity and the bonds.", "properties": {}}, "caveats": ["The potential feels no long-range field, and it sets where the ions near the interface end up, and so the interface's dipole. Melting eight pairs again in r²SCAN moved their mean barriers by up to 0.7 eV, and the standard errors leave that out.", "A stack has a gap if r²SCAN gives it over 0.3 eV at its one k-point. The others are averaged in, and the mean is unsound if they are the majority.", "By our own rule, a cell is partly crystallised if its cations' strongest Bragg peak is over half a perfect crystal's. Glassy ones have 0.15 to 0.4 of it, and some lie between.", "The hybrid's gaps of these glasses can miss those of real films by about 2 eV either way. Silica's is 9.9 eV against a measured 8.9 (Afanas'ev and Stesmans, 2000)."], "this_stack": {"electron_barrier_ev": 2.502, "hole_barrier_ev": 3.884, "r2scan_gap_at_one_k_point_ev": 1.766}, "mean_of_all_stacks": {"electron_barrier_ev": 2.627, "hole_barrier_ev": 3.757, "percent_with_a_gap": 70.0}, "partly_crystallised": false, "strongest_bragg_peak_of_the_cations": 0.163, "mean_atom_of_the_channel_faces": {"bonds_to_insulator_anions": 2.062, "bonds_to_insulator_cations": 0.0, "bonds_along_the_face": 0.0, "share_with_under_four_bonds": 0.0}, "largest_force_left_ev_angstrom": 0.144, "quench_ps": 13.8, "structure_from_learned_potential": {"lattice_angstrom": [[11.336, 0.0, 0.0], [0.0, 11.336, 0.0], [0.0, 0.0, 32.552]], "sites_fractional": [["Ga", 0.9706, 0.9489, 0.4307], ["Ga", 0.236, 0.2469, 0.4436], ["Ga", 0.9954, 0.5168, 0.428], ["Ga", 0.2162, 0.674, 0.45], ["Ga", 0.4887, 0.9948, 0.4307], ["Ga", 0.7767, 0.2856, 0.4306], ["Ga", 0.5357, 0.5475, 0.4383], ["Ga", 0.7451, 0.743, 0.4275], ["As", 0.124, 0.3726, 0.3949], ["As", 0.3653, 0.1336, 0.3945], ["As", 0.1331, 0.8591, 0.3951], ["As", 0.3724, 0.6295, 0.3964], ["As", 0.6254, 0.3891, 0.3929], ["As", 0.8796, 0.1237, 0.3947], ["As", 0.6202, 0.8779, 0.3887], ["As", 0.868, 0.6249, 0.3836], ["Ga", 0.0022, 0.248, 0.3492], ["Ga", 0.2422, 0.9973, 0.3507], ["Ga", 0.0052, 0.7538, 0.3478], ["Ga", 0.2539, 0.5004, 0.3508], ["Ga", 0.4997, 0.2535, 0.3503], ["Ga", 0.7496, 0.0044, 0.3482], ["Ga", 0.4935, 0.7497, 0.3486], ["Ga", 0.7456, 0.4975, 0.345], ["As", 0.125, 0.125, 0.3047], ["As", 0.375, 0.375, 0.3047], ["As", 0.125, 0.625, 0.3047], ["As", 0.375, 0.875, 0.3047], ["As", 0.625, 0.125, 0.3047], ["As", 0.875, 0.375, 0.3047], ["As", 0.625, 0.625, 0.3047], ["As", 0.875, 0.875, 0.3047], ["Ga", 0.0, 0.0, 0.2612], ["Ga", 0.25, 0.25, 0.2612], ["Ga", 0.0, 0.5, 0.2612], ["Ga", 0.25, 0.75, 0.2612], ["Ga", 0.5, 0.0, 0.2612], ["Ga", 0.75, 0.25, 0.2612], ["Ga", 0.5, 0.5, 0.2612], ["Ga", 0.75, 0.75, 0.2612], ["As", 0.125, 0.375, 0.2177], ["As", 0.375, 0.125, 0.2177], ["As", 0.125, 0.875, 0.2177], ["As", 0.375, 0.625, 0.2177], ["As", 0.625, 0.375, 0.2177], ["As", 0.875, 0.125, 0.2177], ["As", 0.625, 0.875, 0.2177], ["As", 0.875, 0.625, 0.2177], ["Ga", 0.0, 0.25, 0.1741], ["Ga", 0.25, 0.0, 0.1741], ["Ga", 0.0, 0.75, 0.1741], ["Ga", 0.25, 0.5, 0.1741], ["Ga", 0.5, 0.25, 0.1741], ["Ga", 0.75, 0.0, 0.1741], ["Ga", 0.5, 0.75, 0.1741], ["Ga", 0.75, 0.5, 0.1741], ["As", 0.125, 0.125, 0.1306], ["As", 0.375, 0.375, 0.1306], ["As", 0.125, 0.625, 0.1306], ["As", 0.375, 0.875, 0.1306], ["As", 0.625, 0.125, 0.1306], ["As", 0.875, 0.375, 0.1306], ["As", 0.625, 0.625, 0.1306], ["As", 0.875, 0.875, 0.1306], ["Ga", 0.9977, 0.0008, 0.0873], ["Ga", 0.2496, 0.2532, 0.0857], ["Ga", 0.0006, 0.4975, 0.0865], ["Ga", 0.2552, 0.7462, 0.0878], ["Ga", 0.503, 0.9988, 0.0858], ["Ga", 0.7537, 0.2472, 0.0875], ["Ga", 0.4972, 0.503, 0.0892], ["Ga", 0.7508, 0.7554, 0.0841], ["As", 0.121, 0.3769, 0.0399], ["As", 0.3787, 0.1258, 0.0439], ["As", 0.1371, 0.8808, 0.0473], ["As", 0.3733, 0.6198, 0.0425], ["As", 0.639, 0.3928, 0.0509], ["As", 0.8751, 0.1222, 0.0426], ["As", 0.6254, 0.8802, 0.037], ["As", 0.8859, 0.6292, 0.0417], ["Ga", 0.0244, 0.2175, 0.999], ["Ga", 0.2378, 0.015, 0.0002], ["Ga", 0.0417, 0.7383, 0.0053], ["Ga", 0.2261, 0.5244, 0.9965], ["Ga", 0.5122, 0.2686, 0.0134], ["Ga", 0.7753, 0.99, 0.9934], ["Ga", 0.5202, 0.719, 0.0003], ["Ga", 0.7349, 0.5275, 0.0015], ["O", 0.2632, 0.4834, 0.7193], ["O", 0.9804, 0.7815, 0.8188], ["O", 0.9912, 0.6706, 0.7509], ["O", 0.8853, 0.8825, 0.9699], ["O", 0.8839, 0.2906, 0.5296], ["O", 0.3001, 0.9406, 0.9527], ["O", 0.6825, 0.2542, 0.9076], ["O", 0.1829, 0.1791, 0.7608], ["O", 0.3872, 0.6766, 0.8779], ["O", 0.6953, 0.9142, 0.5491], ["O", 0.2297, 0.139, 0.8786], ["Zr", 0.3205, 0.377, 0.6793], ["Zr", 0.8692, 0.0109, 0.7035], ["O", 0.833, 0.7011, 0.5186], ["O", 0.2818, 0.2092, 0.6553], ["Zr", 0.4186, 0.8953, 0.6005], ["O", 0.2598, 0.6223, 0.7873], ["Zr", 0.8493, 0.3465, 0.9192], ["O", 0.4614, 0.4769, 0.8181], ["O", 0.086, 0.5979, 0.6782], ["O", 0.7311, 0.0555, 0.9422], ["O", 0.3921, 0.8316, 0.8106], ["O", 0.7557, 0.4847, 0.5206], ["O", 0.2882, 0.0258, 0.8045], ["O", 0.2643, 0.8985, 0.8706], ["Zr", 0.2249, 0.7768, 0.9184], ["O", 0.1106, 0.0938, 0.9845], ["P", 0.5873, 0.0815, 0.7355], ["O", 0.1786, 0.4308, 0.6366], ["O", 0.8833, 0.4031, 0.4614], ["O", 0.8312, 0.3261, 0.7401], ["O", 0.6044, 0.4581, 0.7413], ["P", 0.0059, 0.4021, 0.8511], ["P", 0.0057, 0.7916, 0.7701], ["O", 0.8994, 0.94, 0.8927], ["O", 0.0531, 0.2984, 0.7103], ["O", 0.9096, 0.888, 0.7604], ["O", 0.376, 0.5175, 0.638], ["O", 0.9124, 0.7296, 0.9156], ["O", 0.6898, 0.2413, 0.4765], ["O", 0.5208, 0.1139, 0.9259], ["P", 0.2321, 0.0846, 0.6525], ["O", 0.9154, 0.9288, 0.6547], ["O", 0.3367, 0.7213, 0.6041], ["O", 0.3147, 0.724, 0.7036], ["O", 0.5756, 0.0522, 0.474], ["O", 0.3977, 0.3415, 0.9027], ["O", 0.3996, 0.8776, 0.5369], ["O", 0.3011, 0.0099, 0.6205], ["Zr", 0.1474, 0.1552, 0.827], ["O", 0.6403, 0.1318, 0.5401], ["Zr", 0.4043, 0.6468, 0.815], ["P", 0.3142, 0.8847, 0.5011], ["O", 0.3176, 0.3196, 0.4862], ["O", 0.7798, 0.6383, 0.8542], ["O", 0.0665, 0.1012, 0.5496], ["P", 0.3455, 0.3387, 0.9458], ["O", 0.104, 0.0846, 0.6385], ["O", 0.0314, 0.0361, 0.8309], ["P", 0.6019, 0.459, 0.694], ["O", 0.5903, 0.6829, 0.8157], ["O", 0.0894, 0.5895, 0.6011], ["Zr", 0.7985, 0.2635, 0.7946], ["Zr", 0.2674, 0.5601, 0.593], ["O", 0.1305, 0.8282, 0.7593], ["O", 0.9987, 0.246, 0.7861], ["O", 0.7927, 0.049, 0.4927], ["Zr", 0.952, 0.0327, 0.6071], ["P", 0.6411, 0.1561, 0.9389], ["O", 0.3742, 0.9137, 0.4608], ["O", 0.4653, 0.2534, 0.8278], ["O", 0.4462, 0.7176, 0.9453], ["O", 0.6677, 0.3556, 0.8202], ["O", 0.2515, 0.5265, 0.4756], ["P", 0.8349, 0.5875, 0.5439], ["Zr", 0.3476, 0.0904, 0.7425], ["O", 0.5556, 0.0163, 0.5962], ["Zr", 0.5347, 0.3706, 0.8639], ["O", 0.9817, 0.468, 0.8934], ["O", 0.8155, 0.5959, 0.5878], ["P", 0.4997, 0.661, 0.906], ["O", 0.5066, 0.0246, 0.7684], ["O", 0.5417, 0.5356, 0.9028], ["Zr", 0.5088, 0.3355, 0.7754], ["P", 0.6685, 0.0289, 0.5724], ["O", 0.958, 0.4448, 0.6441], ["P", 0.0566, 0.2097, 0.745], ["O", 0.9445, 0.9061, 0.5667], ["O", 0.9487, 0.2542, 0.9511], ["O", 0.8532, 0.8484, 0.4527], ["O", 0.1314, 0.1536, 0.4754], ["O", 0.3077, 0.2114, 0.9535], ["O", 0.1328, 0.682, 0.8817], ["P", 0.9395, 0.8587, 0.9268], ["O", 0.0752, 0.8656, 0.9341], ["O", 0.4444, 0.0027, 0.8598], ["Zr", 0.8766, 0.9557, 0.8278], ["O", 0.2277, 0.9897, 0.5141], ["O", 0.4387, 0.3738, 0.9783], ["O", 0.8656, 0.159, 0.6672], ["O", 0.9988, 0.5046, 0.8208], ["P", 0.1059, 0.0606, 0.5083], ["O", 0.795, 0.0939, 0.8081], ["O", 0.6422, 0.6533, 0.4557], ["O", 0.8933, 0.3207, 0.8511], ["O", 0.6308, 0.2026, 0.7539], ["O", 0.7154, 0.4143, 0.674], ["O", 0.9518, 0.5115, 0.5273], ["Zr", 0.4306, 0.6791, 0.6629], ["P", 0.351, 0.937, 0.8349], ["Zr", 0.8729, 0.3284, 0.683], ["O", 0.6369, 0.2098, 0.9821], ["O", 0.5057, 0.826, 0.645], ["O", 0.1173, 0.3305, 0.85], ["O", 0.4696, 0.4826, 0.486], ["O", 0.2498, 0.0256, 0.6949], ["O", 0.6969, 0.0118, 0.7224], ["O", 0.6412, 0.6381, 0.981], ["P", 0.6781, 0.1173, 0.4936], ["O", 0.775, 0.0728, 0.5958], ["P", 0.3425, 0.45, 0.4971], ["O", 0.6028, 0.744, 0.8896], ["Zr", 0.3493, 0.0672, 0.9112], ["O", 0.7905, 0.4574, 0.9559], ["O", 0.0605, 0.6444, 0.4506], ["P", 0.07, 0.5175, 0.6415], ["Zr", 0.1813, 0.6441, 0.7322], ["Zr", 0.9701, 0.6466, 0.8625], ["O", 0.1611, 0.6657, 0.9731], ["O", 0.003, 0.0914, 0.7318], ["Zr", 0.8514, 0.8814, 0.5172], ["O", 0.7284, 0.8469, 0.8374], ["O", 0.3265, 0.4681, 0.5442], ["O", 0.501, 0.3756, 0.681], ["O", 0.3802, 0.2636, 0.7409], ["P", 0.8706, 0.4054, 0.5103], ["O", 0.2423, 0.7724, 0.4962], ["O", 0.2494, 0.4349, 0.9491], ["O", 0.0166, 0.9707, 0.4887], ["O", 0.5758, 0.5868, 0.6809], ["P", 0.6799, 0.7256, 0.8467], ["O", 0.4982, 0.0979, 0.7005]]}, "structure_after_r2scan": {"lattice_angstrom": [[11.336, 0.0, 0.0], [0.0, 11.336, 0.0], [0.0, 0.0, 32.552]], "sites_fractional": [["Ga", 0.9723, 0.9481, 0.43], ["Ga", 0.2419, 0.2384, 0.4437], ["Ga", 0.0004, 0.5155, 0.4285], ["Ga", 0.2245, 0.6648, 0.4497], ["Ga", 0.4902, 0.9922, 0.4299], ["Ga", 0.7787, 0.2842, 0.4319], ["Ga", 0.5399, 0.5421, 0.4376], ["Ga", 0.7454, 0.7399, 0.4274], ["As", 0.1265, 0.368, 0.3961], ["As", 0.3676, 0.1303, 0.3936], ["As", 0.1353, 0.8578, 0.3951], ["As", 0.3761, 0.6248, 0.3959], ["As", 0.6281, 0.3854, 0.3932], ["As", 0.8795, 0.1229, 0.3954], ["As", 0.6205, 0.8746, 0.3884], ["As", 0.8714, 0.6231, 0.3843], ["Ga", 0.0022, 0.2476, 0.3494], ["Ga", 0.2419, 0.9958, 0.3502], ["Ga", 0.0059, 0.7544, 0.3477], ["Ga", 0.2533, 0.4981, 0.3508], ["Ga", 0.5006, 0.2525, 0.3499], ["Ga", 0.7495, 0.0039, 0.3485], ["Ga", 0.4932, 0.7478, 0.348], ["Ga", 0.7466, 0.4972, 0.3453], ["As", 0.125, 0.125, 0.3047], ["As", 0.375, 0.375, 0.3047], ["As", 0.125, 0.625, 0.3047], ["As", 0.375, 0.875, 0.3047], ["As", 0.625, 0.125, 0.3047], ["As", 0.875, 0.375, 0.3047], ["As", 0.625, 0.625, 0.3047], ["As", 0.875, 0.875, 0.3047], ["Ga", 0.0, 0.0, 0.2612], ["Ga", 0.25, 0.25, 0.2612], ["Ga", 0.0, 0.5, 0.2612], ["Ga", 0.25, 0.75, 0.2612], ["Ga", 0.5, 0.0, 0.2612], ["Ga", 0.75, 0.25, 0.2612], ["Ga", 0.5, 0.5, 0.2612], ["Ga", 0.75, 0.75, 0.2612], ["As", 0.125, 0.375, 0.2177], ["As", 0.375, 0.125, 0.2177], ["As", 0.125, 0.875, 0.2177], ["As", 0.375, 0.625, 0.2177], ["As", 0.625, 0.375, 0.2177], ["As", 0.875, 0.125, 0.2177], ["As", 0.625, 0.875, 0.2177], ["As", 0.875, 0.625, 0.2177], ["Ga", 0.0, 0.25, 0.1741], ["Ga", 0.25, 0.0, 0.1741], ["Ga", 0.0, 0.75, 0.1741], ["Ga", 0.25, 0.5, 0.1741], ["Ga", 0.5, 0.25, 0.1741], ["Ga", 0.75, 0.0, 0.1741], ["Ga", 0.5, 0.75, 0.1741], ["Ga", 0.75, 0.5, 0.1741], ["As", 0.125, 0.125, 0.1306], ["As", 0.375, 0.375, 0.1306], ["As", 0.125, 0.625, 0.1306], ["As", 0.375, 0.875, 0.1306], ["As", 0.625, 0.125, 0.1306], ["As", 0.875, 0.375, 0.1306], ["As", 0.625, 0.625, 0.1306], ["As", 0.875, 0.875, 0.1306], ["Ga", 0.9968, 0.9996, 0.0873], ["Ga", 0.249, 0.252, 0.0857], ["Ga", 0.9993, 0.4988, 0.0853], ["Ga", 0.2565, 0.7436, 0.0884], ["Ga", 0.5017, 0.9985, 0.0861], ["Ga", 0.7536, 0.2469, 0.0875], ["Ga", 0.5, 0.5004, 0.0893], ["Ga", 0.7531, 0.7536, 0.0834], ["As", 0.1172, 0.3699, 0.0394], ["As", 0.376, 0.1229, 0.0434], ["As", 0.1352, 0.8746, 0.0484], ["As", 0.372, 0.6133, 0.0431], ["As", 0.6403, 0.3919, 0.0495], ["As", 0.8712, 0.1181, 0.042], ["As", 0.6204, 0.8768, 0.0372], ["As", 0.8893, 0.6313, 0.0384], ["Ga", 0.0194, 0.2099, 0.9978], ["Ga", 0.2306, 0.0088, 0.0019], ["Ga", 0.0506, 0.7398, 0.0005], ["Ga", 0.23, 0.5111, 0.9972], ["Ga", 0.5111, 0.2649, 0.0136], ["Ga", 0.7642, 0.9881, 0.9938], ["Ga", 0.5159, 0.7139, 0.001], ["Ga", 0.7344, 0.529, 0.9998], ["O", 0.2626, 0.4701, 0.719], ["O", 0.9738, 0.7628, 0.8174], ["O", 0.9871, 0.655, 0.7488], ["O", 0.8599, 0.8724, 0.969], ["O", 0.8982, 0.2867, 0.5301], ["O", 0.2874, 0.926, 0.9533], ["O", 0.6672, 0.2445, 0.9071], ["O", 0.1792, 0.1688, 0.7619], ["O", 0.3776, 0.6614, 0.8763], ["O", 0.6994, 0.9041, 0.5481], ["O", 0.2195, 0.1249, 0.8799], ["Zr", 0.3312, 0.3643, 0.6815], ["Zr", 0.8668, 0.9994, 0.7027], ["O", 0.8379, 0.6944, 0.5174], ["O", 0.2886, 0.2004, 0.6542], ["Zr", 0.4248, 0.8842, 0.602], ["O", 0.2556, 0.6101, 0.7863], ["Zr", 0.8363, 0.3365, 0.9186], ["O", 0.461, 0.4704, 0.814], ["O", 0.0867, 0.5809, 0.677], ["O", 0.7252, 0.0484, 0.9407], ["O", 0.3853, 0.8234, 0.8115], ["O", 0.7646, 0.4781, 0.5236], ["O", 0.2814, 0.0152, 0.8057], ["O", 0.2598, 0.8861, 0.8722], ["Zr", 0.2268, 0.7605, 0.9214], ["O", 0.1057, 0.0861, 0.9829], ["P", 0.5838, 0.0674, 0.7355], ["O", 0.1929, 0.4185, 0.6376], ["O", 0.8858, 0.4009, 0.462], ["O", 0.8272, 0.3049, 0.74], ["O", 0.6369, 0.4605, 0.7494], ["P", 0.9979, 0.392, 0.8511], ["P", 0.0004, 0.7749, 0.769], ["O", 0.9144, 0.9202, 0.8933], ["O", 0.0488, 0.2859, 0.7117], ["O", 0.9057, 0.8726, 0.7597], ["O", 0.3948, 0.5008, 0.6398], ["O", 0.8961, 0.7127, 0.9172], ["O", 0.6976, 0.2407, 0.4794], ["O", 0.5113, 0.0992, 0.9283], ["P", 0.2358, 0.0767, 0.6523], ["O", 0.9187, 0.9215, 0.6541], ["O", 0.346, 0.7068, 0.6062], ["O", 0.3142, 0.7104, 0.7036], ["O", 0.588, 0.0519, 0.4701], ["O", 0.3878, 0.3193, 0.9005], ["O", 0.4091, 0.8694, 0.5384], ["O", 0.306, 0.9976, 0.6219], ["Zr", 0.1423, 0.1442, 0.828], ["O", 0.6378, 0.1198, 0.5397], ["Zr", 0.4004, 0.6396, 0.8135], ["P", 0.3221, 0.8763, 0.5028], ["O", 0.3255, 0.3088, 0.4864], ["O", 0.771, 0.6207, 0.8547], ["O", 0.0692, 0.0911, 0.5501], ["P", 0.3422, 0.3252, 0.9448], ["O", 0.1084, 0.0773, 0.6379], ["O", 0.0297, 0.0203, 0.8299], ["P", 0.6199, 0.4663, 0.7028], ["O", 0.5856, 0.6785, 0.8159], ["O", 0.1031, 0.5712, 0.6003], ["Zr", 0.793, 0.2455, 0.7948], ["Zr", 0.2823, 0.5439, 0.594], ["O", 0.1258, 0.8119, 0.7589], ["O", 0.9925, 0.2286, 0.7865], ["O", 0.7999, 0.0467, 0.4946], ["Zr", 0.9579, 0.0216, 0.605], ["P", 0.6319, 0.1461, 0.9391], ["O", 0.3753, 0.9228, 0.4636], ["O", 0.446, 0.2491, 0.8201], ["O", 0.4318, 0.6997, 0.9442], ["O", 0.6578, 0.3322, 0.8205], ["O", 0.2577, 0.5135, 0.4735], ["P", 0.8455, 0.584, 0.544], ["Zr", 0.3444, 0.0806, 0.7439], ["O", 0.5633, 0.0034, 0.5975], ["Zr", 0.5194, 0.3554, 0.8601], ["O", 0.9742, 0.4572, 0.8934], ["O", 0.8328, 0.5967, 0.5882], ["P", 0.4885, 0.6436, 0.9055], ["O", 0.504, 0.0106, 0.7686], ["O", 0.5274, 0.5175, 0.9013], ["Zr", 0.5091, 0.3332, 0.7701], ["P", 0.6727, 0.0181, 0.5716], ["O", 0.9707, 0.4217, 0.6415], ["P", 0.0526, 0.1947, 0.7457], ["O", 0.9495, 0.8937, 0.5664], ["O", 0.9377, 0.2467, 0.9506], ["O", 0.8547, 0.8469, 0.452], ["O", 0.147, 0.1372, 0.4769], ["O", 0.301, 0.1999, 0.9544], ["O", 0.1209, 0.6801, 0.8841], ["P", 0.9271, 0.8395, 0.9301], ["O", 0.0591, 0.832, 0.9464], ["O", 0.4365, 0.9958, 0.8609], ["Zr", 0.8772, 0.9383, 0.8285], ["O", 0.2259, 0.968, 0.5193], ["O", 0.4406, 0.3619, 0.9749], ["O", 0.8604, 0.1509, 0.6684], ["O", 0.9947, 0.4954, 0.8213], ["P", 0.1121, 0.0473, 0.5094], ["O", 0.7937, 0.0756, 0.8081], ["O", 0.6432, 0.6499, 0.4559], ["O", 0.8843, 0.3124, 0.8501], ["O", 0.6261, 0.1894, 0.7536], ["O", 0.7228, 0.4216, 0.6771], ["O", 0.9609, 0.5083, 0.5267], ["Zr", 0.4366, 0.6684, 0.6649], ["P", 0.3441, 0.9275, 0.8365], ["Zr", 0.8751, 0.318, 0.6834], ["O", 0.6331, 0.1982, 0.9825], ["O", 0.5096, 0.8162, 0.6474], ["O", 0.108, 0.3186, 0.8506], ["O", 0.4757, 0.4738, 0.4851], ["O", 0.2489, 0.0205, 0.6955], ["O", 0.6935, 0.9986, 0.7226], ["O", 0.6325, 0.6329, 0.9789], ["P", 0.6844, 0.1137, 0.4936], ["O", 0.781, 0.0636, 0.594], ["P", 0.349, 0.4401, 0.4958], ["O", 0.5939, 0.7259, 0.8907], ["Zr", 0.3393, 0.0549, 0.9134], ["O", 0.7837, 0.4524, 0.9542], ["O", 0.0681, 0.641, 0.4518], ["P", 0.0794, 0.4995, 0.6402], ["Zr", 0.1781, 0.6309, 0.7313], ["Zr", 0.9621, 0.6348, 0.8645], ["O", 0.1747, 0.6542, 0.9734], ["O", 0.0034, 0.0763, 0.7311], ["Zr", 0.8564, 0.8751, 0.5157], ["O", 0.7281, 0.8331, 0.8422], ["O", 0.3338, 0.4601, 0.5432], ["O", 0.5115, 0.381, 0.6977], ["O", 0.374, 0.2523, 0.738], ["P", 0.8791, 0.4008, 0.5108], ["O", 0.2614, 0.7586, 0.496], ["O", 0.2484, 0.4231, 0.9484], ["O", 0.0208, 0.962, 0.4887], ["O", 0.583, 0.591, 0.6901], ["P", 0.6743, 0.7121, 0.8484], ["O", 0.4943, 0.0847, 0.7009]]}, "definitions": "The barrier for holes is the channel's valence edge less the insulator's, and that for electrons is the insulator's conduction edge less the channel's. By our own rule, the glass's valence edge passes over one filled level for every 20 anions, which in oxides usually puts it 0.2 to 0.7 eV under the highest, and with nitrogen can put it further. Its conduction edge passes over up to as many empty levels that are spread over fewer than ten atoms.", "run_times": ["r²SCAN and HSE06 on the channel's crystal in our DFT code (8 atoms): 46 s on 16 vCPUs (Intel Xeon).", "melt, quench and vibrations of the glass with PET-MAD, 6 runs (104 atoms): 822 to 900 s each on 4 vCPUs (Intel Xeon).", "r²SCAN relaxation of the glass in our DFT code, 6 runs (104 atoms): 122 to 902 s each on 16 vCPUs (AMD EPYC, Intel Xeon).", "levels of the glass in our DFT code, once with HSE06 and twice with dielectric-dependent PBE0, 6 runs (104 atoms): 188 to 591 s each on 16 vCPUs (AMD EPYC, Intel Xeon).", "melt and quench of the insulator on the channel with PET-MAD, 10 runs (230 atoms): 764 to 1,260 s each on 16 vCPUs (AMD EPYC).", "r²SCAN relaxation of the stack in our DFT code, 10 runs (230 atoms): 311 to 726 s each on 16 vCPUs (AMD EPYC, Intel Xeon)."]}